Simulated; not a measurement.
{"formula": "PON", "space_group": "I2_12_12_1", "property": "band gap", "method": {"name": "HSE06, without phonons or spin–orbit coupling, but for the values that name the coupling", "program": "dft"}, "notes": ["Coordinates of k are in the reciprocal axes of the conventional cell."], "values": {"band_gap_eV": 6.74, "gap_type": "indirect", "valence_top_at": "zone-boundary point k = (0, 0, 1)", "conduction_bottom_at": "Γ", "least_direct_gap_eV": 7.24, "least_direct_gap_at": "Γ", "band_gap_with_spin_orbit_eV": 6.74}, "structure": {"cell": {"a": 4.449, "b": 4.777, "c": 7.024}, "sites": [["P", "4c", 0, 0.25, 0.1391], ["O", "4b", 0.25, 0.3749, 0], ["N", "4a", 0.144, 0, 0.25]], "relaxed_in": "r²SCAN", "starting_structure": "a calculated one from the Materials Project"}, "ground_state": {"method": "r²SCAN", "program": "dft", "energy_above_hull_meV_per_atom": 0, "band_gap_eV": 5.81, "magnetic_order": "none"}, "notes_on_the_results": {"notes": ["Spin–orbit coupling doesn't change the gap in r²SCAN on this structure, and so is taken not to change HSE06's."], "on_the_method": {"known_error": "In our tests on 19 crystals other than halides to which it gave over 6 eV, HSE06 missed the measured gap, mostly an edge of absorption, by 0.65 eV on average, and was usually too narrow."}}, "run_times": {"this_property": ["HSE06 single point with band energies (6 atoms, 75 k-points, bands at 3 k-points): 12 s on 16 vCPUs (AMD EPYC).", "r²SCAN+SOC single point with band energies (6 atoms, 5×5×5 k-mesh, with a search for the band edges over many further k-points): 7 s on 16 vCPUs (AMD EPYC).", "Together these used 5.1 vCPU-minutes.", "Of these, the runs added for a study of the band edges with spin–orbit coupling (methods run: r²SCAN+SOC) used 1.9 vCPU-minutes.", "A calculation may also rest on runs that weren't added for it."]}}